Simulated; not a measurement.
{"formula": "CdI2", "space_group": "P-3m1", "property": "Bader charges", "method": {"name": "r²SCAN+rVV10, with Bader's analysis of the density", "program": "our DFT code", "known_error": "In our tests on over 100 crystals, our DFT code's and VASP's mean charges of an element differed by 0.01 e in the median, and by about 0.3 e at most, in perchlorates, where our DFT code's match a calculation with all the electrons."}, "notes": ["A Bader charge is not an oxidation state: in a salt it's usually smaller, and in an alloy it also counts how the atoms share the space.", "Our own script averages the atoms' charges, and gives any maximum of the density on a bond between two like atoms of a non-metal or metalloid to those atoms.", "The values leave out spin–orbit coupling.", "The remaining notes are on the crystal's structure and ground state.", "The gap of a halide in r²SCAN+rVV10 is typically 25 to 35% too narrow, by our tests.", "With spin–orbit coupling a gap in r²SCAN+rVV10 is usually too narrow, so it needn't be nearer the real one than the gap without."], "values": {"mean_charges_e": {"Cd": 0.9, "I": -0.45}, "mean_basin_volumes_Å3": {"Cd": 18.6, "I": 44.4}}, "structure": {"cell": {"a": 4.246, "c": 27.575}, "sites": [["Cd", "1a", 0, 0, 0], ["Cd", "1b", 0, 0, 0.5], ["Cd", "2d", "1/3", "2/3", 0.25], ["I", "2c", 0, 0, 0.1876], ["I", "2d", "1/3", "2/3", 0.4376], ["I", "2d", "1/3", "2/3", 0.6877], ["I", "2d", "1/3", "2/3", 0.9376]], "relaxed_in": "r²SCAN+rVV10", "starting_structure": "a calculated one from the Materials Project"}, "ground_state": {"method": "r²SCAN+rVV10", "program": "our DFT code", "energy_above_hull_meV_per_atom": 0, "magnetic_order": "none"}, "run_times": {"this_property": ["Our DFT code, r²SCAN+rVV10 single point with Bader charges (12 atoms, 144 k-points): 52 s on 4 vCPUs (AMD EPYC)."]}}